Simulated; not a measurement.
{"formula": "V3WFe2", "space_group": "P4/mmm", "property": "Bader charges", "method": {"name": "r²SCAN, with Bader's analysis of the density", "program": "our DFT code", "known_error": "In our tests on over 100 crystals, our DFT code's and VASP's mean charges of an element differed by 0.01 e in the median, and by about 0.3 e at most, in perchlorates, where our DFT code's match a calculation with all the electrons."}, "notes": ["A Bader charge is not an oxidation state: in a salt it's usually smaller, and in an alloy it also counts how the atoms share the space.", "Our own script averages the atoms' charges, and gives any maximum of the density on a bond between two like atoms of a non-metal or metalloid to those atoms.", "Electrons between the atoms, as in an electride, count as an atom's unless the density has a maximum there.", "The values leave out spin–orbit coupling.", "The remaining notes are on the crystal's structure and ground state.", "r²SCAN puts the magnetic metals Cr, Fe and Co too low in energy beside many of their compounds, so one that has been made can seem unstable, most of all where that element is among its competing phases.", "r²SCAN can give a metal moments that are too large, or that the real one lacks, and can choose the wrong order."], "values": {"mean_charges_e": {"V": 0.77, "W": -0.82, "Fe": -0.74}, "mean_basin_volumes_Å3": {"V": 10.6, "W": 18.4, "Fe": 14.9}}, "structure": {"cell": {"a": 3.005, "c": 8.868}, "sites": [["V", "1a", 0, 0, 0], ["V", "2g", 0, 0, 0.3278], ["W", "1d", 0.5, 0.5, 0.5], ["Fe", "2h", 0.5, 0.5, 0.163]], "relaxed_in": "r²SCAN", "starting_structure": "a calculated one from the Alexandria database"}, "ground_state": {"method": "r²SCAN", "program": "our DFT code", "energy_above_hull_meV_per_atom": 62, "magnetic_order": "ferrimagnetic"}, "run_times": {"this_property": ["Our DFT code, r²SCAN single point with Bader charges (6 atoms, 1,024 k-points, spin-polarised): 78 s on 4 vCPUs (Intel Xeon)."]}}